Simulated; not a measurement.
{"series": "Capture at the levels of Be_Ga–Li_Ga in β-Ga₂O₃", "what_changes": "the charge", "about": "These values are gathered from the members' own records, and the series may have further members that aren't given here. A pair of members is compared in the methods that have both. The methods disagree on it if two put it in opposite orders, each by more than any stated margin, and it's otherwise too close to tell if one is within that margin. Signs are counted likewise. A percentage is null where the mean size is within the margin. Agreement between methods doesn't show that they're right.", "quantities": [{"quantity": "the level above the valence band, in eV", "methods_and_checks": ["DFT, in supercells of 120 to 224 sites, with the screened hybrid HSE06, r²SCAN with 1/ε∞ of exact exchange (DD-r²SCAN), the middle-range hybrid HISS and plain r²SCAN. Each has its own band edges and its own curves, along the line between the two charges' minima. A small v is a vacancy. HSE06's levels passed their lab check, missing 55 measured ones, mostly in Si, Ge and GaN, by 0.13 eV on average (10% of the gap), while HISS's and r²SCAN's failed it. HSE06's differences within a host missed by 0.14 eV, nearly their own mean size, its only three in oxides were about 0.4 eV too shallow, and no gate oxide or silicon nitride was checked."], "members": [{"member": "(+2/+1)", "note": "It lies on site 1 of Ga's 2 kinds (4 O at a mean 1.84 Å in the crystal) and site 1 of Ga's 2 kinds (4 O at a mean 1.84 Å in the crystal). Its own record has further notes. It's outside the gap in r²SCAN.", "HSE06": 0.47, "DD-r²SCAN": 1.31, "HISS": 1.16, "r²SCAN": -0.36}, {"member": "(+1/0)", "note": "It lies on site 1 of Ga's 2 kinds (4 O at a mean 1.84 Å in the crystal) and site 1 of Ga's 2 kinds (4 O at a mean 1.84 Å in the crystal).", "HSE06": 1.15, "DD-r²SCAN": 1.97, "HISS": 1.81}, {"member": "(-2/-3)", "note": "It lies on site 1 of Ga's 2 kinds (4 O at a mean 1.84 Å in the crystal) and site 2 of Ga's 2 kinds (6 O at a mean 2.00 Å in the crystal). Its own record has further notes.", "HSE06": 2.29, "DD-r²SCAN": 3.11, "HISS": 2.93, "r²SCAN": 1.52}]}, {"quantity": "the mean of the two charges' relaxation energies, in eV", "methods_and_checks": ["DFT, in supercells of 120 to 224 sites, with the screened hybrid HSE06, r²SCAN with 1/ε∞ of exact exchange (DD-r²SCAN), the middle-range hybrid HISS and plain r²SCAN. Each has its own band edges and its own curves, along the line between the two charges' minima. A small v is a vacancy. These missed their lab check: 20 in HSE06, mostly in GaN, were too large by 0.17 eV on average (53% of their mean), as an offset and not a factor, though changes within a host were good to 28%."], "members": [{"member": "(+2/+1)", "note": "It lies on site 1 of Ga's 2 kinds (4 O at a mean 1.84 Å in the crystal) and site 1 of Ga's 2 kinds (4 O at a mean 1.84 Å in the crystal). Its own record has further notes. HSE06's, DD-r²SCAN's and r²SCAN's rest on an extended curve.", "DD-r²SCAN": 1.74, "HISS": 1.84}, {"member": "(+1/0)", "note": "It lies on site 1 of Ga's 2 kinds (4 O at a mean 1.84 Å in the crystal) and site 1 of Ga's 2 kinds (4 O at a mean 1.84 Å in the crystal). r²SCAN's rests on an extended curve.", "HSE06": 1.26, "DD-r²SCAN": 1.42, "HISS": 1.5, "r²SCAN": 0.87}, {"member": "(-2/-3)", "note": "It lies on site 1 of Ga's 2 kinds (4 O at a mean 1.84 Å in the crystal) and site 2 of Ga's 2 kinds (6 O at a mean 2.00 Å in the crystal). Its own record has further notes.", "HSE06": 1.25, "DD-r²SCAN": 1.45, "HISS": 1.51, "r²SCAN": 0.93}]}, {"quantity": "the classical barrier to capturing an electron, in eV, where the level is in the gap and the curves give one under 2.5", "methods_and_checks": ["DFT, in supercells of 120 to 224 sites, with the screened hybrid HSE06, r²SCAN with 1/ε∞ of exact exchange (DD-r²SCAN), the middle-range hybrid HISS and plain r²SCAN. Each has its own band edges and its own curves, along the line between the two charges' minima. A small v is a vacancy. These missed their lab check: half of 16 in HSE06 were 0.12 to 2.3 eV where the measured activation energy is under 0.09, so a high one doesn't show that the real capture is slow."], "members": [{"member": "(+2/+1)", "note": "It lies on site 1 of Ga's 2 kinds (4 O at a mean 1.84 Å in the crystal) and site 1 of Ga's 2 kinds (4 O at a mean 1.84 Å in the crystal). Its own record has further notes. HSE06's, DD-r²SCAN's and HISS's rest on an extended curve."}, {"member": "(+1/0)", "note": "It lies on site 1 of Ga's 2 kinds (4 O at a mean 1.84 Å in the crystal) and site 1 of Ga's 2 kinds (4 O at a mean 1.84 Å in the crystal). HSE06's is 0.6 to 0.8, by where the extension begins. DD-r²SCAN's, HISS's and r²SCAN's rest on an extended curve."}, {"member": "(-2/-3)", "note": "It lies on site 1 of Ga's 2 kinds (4 O at a mean 1.84 Å in the crystal) and site 2 of Ga's 2 kinds (6 O at a mean 2.00 Å in the crystal). Its own record has further notes.", "HSE06": 0.06, "r²SCAN": 0.03}]}, {"quantity": "the classical barrier to capturing a hole, in eV, where the level is in the gap and the curves give one under 2.5", "methods_and_checks": ["DFT, in supercells of 120 to 224 sites, with the screened hybrid HSE06, r²SCAN with 1/ε∞ of exact exchange (DD-r²SCAN), the middle-range hybrid HISS and plain r²SCAN. Each has its own band edges and its own curves, along the line between the two charges' minima. A small v is a vacancy. These missed their lab check: half of 16 in HSE06 were 0.12 to 2.3 eV where the measured activation energy is under 0.09, so a high one doesn't show that the real capture is slow."], "members": [{"member": "(+2/+1)", "note": "It lies on site 1 of Ga's 2 kinds (4 O at a mean 1.84 Å in the crystal) and site 1 of Ga's 2 kinds (4 O at a mean 1.84 Å in the crystal). Its own record has further notes. DD-r²SCAN's rests on an extended curve.", "DD-r²SCAN": 0.02, "HISS": 0.07}, {"member": "(+1/0)", "note": "It lies on site 1 of Ga's 2 kinds (4 O at a mean 1.84 Å in the crystal) and site 1 of Ga's 2 kinds (4 O at a mean 1.84 Å in the crystal). DD-r²SCAN's, HISS's and r²SCAN's rest on an extended curve.", "HSE06": 0.0, "DD-r²SCAN": 0.07, "HISS": 0.02, "r²SCAN": 0.09}, {"member": "(-2/-3)", "note": "It lies on site 1 of Ga's 2 kinds (4 O at a mean 1.84 Å in the crystal) and site 2 of Ga's 2 kinds (6 O at a mean 2.00 Å in the crystal). Its own record has further notes. HSE06's, DD-r²SCAN's, HISS's and r²SCAN's rest on an extended curve."}]}]}